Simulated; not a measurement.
{"step": "As–H → bare As + H in a nearby bond, in a cell of charge +1", "site": "a dangling bond on As, backed by one As, one Ga and one In", "place": "1.4 Å into the In₀.₅Ga₀.₅As from interface 2, the lower As-terminated (001) face of In₀.₅Ga₀.₅As under Al₂O₃", "stack": "Al₂O₃ on As-terminated In₀.₅Ga₀.₅As(001)", "series": ["H that leaves one passivated site, to end in a nearby bond (at H108, a dangling bond on As, backed by one As, one Ga and one In) in a stack of Al₂O₃ on As-terminated In₀.₅Ga₀.₅As(001), by the charge", "the step X–H → bare X + H in a nearby bond, in a cell of charge +1 (X is the site's own atom), at the dangling bonds in a stack of Al₂O₃ on As-terminated In₀.₅Ga₀.₅As(001)"], "model": "The clean cell has 247 atoms and is 11.8 × 11.7 Å in the plane. It repeats 20 Å of In₀.₅Ga₀.₅As and 12 Å of amorphous Al₂O₃, with no vacuum. The cell is a periodic stack of 20 Å of In₀.₅Ga₀.₅As(001), at its own r²SCAN lattice in the plane, and 12 Å of amorphous Al₂O₃, of about 3.2 g/cm³. The alloy is ordered, with In and Ga in alternate planes that are normal to the interface. The channel's two faces have 13 As–Al and 4 As–H bonds, and 4 As–As between their own atoms. The film has just enough oxygen to close every shell. The learned potentials NEP89 and PET-MAD melted the film and cooled it over about 110 ps, with restraints that kept the faces' chosen bonds, the layers and a small dipole, and kept it from crystallising. It was chosen from several such quenches for a clean gap and a weak field in the channel, in r²SCAN. r²SCAN made and undid 12 defects in it, to let it settle, and relaxed its atoms and its period. A real interface has many local structures, and this is only one model. Its faces' As was allowed to bond to the film's metal but not to O, which sets a large dipole. Seven As atoms there are threefold. In HSE06 the film's bands, and probably its defects' levels with them, lie 1.7 eV lower against the channel than on a cation-terminated (001) face, and the barrier for electrons is 1.1 eV in place of 2.8. Measured barriers are nearer the latter.", "method": "Plane-wave PAW DFT in our DFT code, with waves that fade out about a cutoff of 510 eV and end at 561, the one k-point (¼, ¼, ¼) and 0.01 eV of Gaussian smearing. A model of springs sketched routes for this step, with its possible partners and the sides from which they meet. A learned potential followed those, and proposed 4 routes. The meta-GGA r²SCAN took a single point at each one's top, and relaxed the ends of each, with all atoms free in a fixed lattice. It ran a climbing-image nudged elastic band of five inner images on 2 of them, and the one with about the lowest top is given, with a preference for the named bonds and for low ends. The screened hybrid HSE06 then relaxed that route's ends and band again. The values in the double range-separated hybrid HISS are single points on HSE06's structures. A charge's periodic images are removed by this study's own solution of Komsa and Pasquarello's model for layered dielectrics. A band edge is the bulk's in the same functional, lined up by the potential in its layer. Every functional's start, top and end were solved with a search for lower electronic states. This is one step at one site of one model, and another mechanism can be lower. The energies have no vibrations, tunnelling or temperature.", "known_errors": "Against 10 measured activation energies of H₂'s reaction with dangling bonds and of the H's loss, with zero-point terms, HSE06 was 0.35 eV off on average (16% of their size). That missed our marks, but beat predicting no change between like cases. The others' mean misses were: HISS 0.36 eV (17%), r²SCAN 0.39 eV (18%). At the Si and Ge of a channel, its barriers counted from H₂ in the gas were on average 0.33 eV too low (21%), and its energies to free an H atom 0.48 eV too high (18%). Some of the measured barriers count from H₂ dissolved in the oxide, which could move that first error by 0.1 eV (6%) either way. Those are all in Si, SiGe, SiC or SiO₂, and no other material's, passivant's or step's energy was checked. This stack's HSE06 barrier for holes from In₀.₅Ga₀.₅As into amorphous Al₂O₃, as a mean over its interfaces, is 1.17 eV (44%) over one laboratory's measurement. This stack's HSE06 barrier for electrons from the valence edge of In₀.₅Ga₀.₅As into amorphous Al₂O₃, as a mean over its interfaces, is 1.76 eV (52%) under the median of 2 laboratories' measurements. In 162 cases drawn at random, a wider search from another seed found a top over 0.1 eV lower in r²SCAN for 11, by up to 1.05 eV (65% of its barrier). In 124 cases, VASP's r²SCAN barrier on the same structures differed by 0.01 eV on average (0.9%).", "notes": ["In HSE06 and r²SCAN H248 ends on As7 alone, and not midway in a bond.", "In r²SCAN another route's start, with the reactants placed otherwise, lies 0.28 eV under this one's, so the barrier from there is that much higher.", "The two paths differ in whether In15–As20 changes, so some of the functionals' spread may come from that.", "In HSE06, HISS and r²SCAN the start has spin or a change of bonds elsewhere in the stack. Its energy then depends on this thin cell, so no barrier or reaction energy uses it.", "In HSE06, HISS and r²SCAN the top has spin or a change of bonds elsewhere in the stack. Its energy then depends on this thin cell, so no barrier or reaction energy uses it.", "In HSE06, HISS and r²SCAN the end has spin or a change of bonds elsewhere in the stack. Its energy then depends on this thin cell, so no barrier or reaction energy uses it."], "conventions": "The reaction energy is the end's less the start's. Each is this route's own local minimum, with the reactants or the products side by side, and their lowest form can lie well under it. Atoms keep their numbers in the clean stack, but for added ones and the site's own H, which follow those, and z runs across the layers. Each near atom is given in one periodic image, so a bond may cross the cell's edge. An IAO charge is an atom's charge in our DFT code's intrinsic atomic orbitals. This thin cell's gap is wider than the bulk's, so it can hold a carrier on atoms that it would leave in a thick layer.", "bonds_in_HSE06": {"broken": ["As8–H248"], "formed": ["As7–H248", "In15–As20"]}, "paths": {"HSE06": {"distance_along_it_angstrom": [0.0, 0.85, 1.74, 2.42, 3.04, 3.69, 4.37], "uncorrected_energy_eV": [0.0, 0.2, 0.69, 0.01, -0.48, -0.7, -0.76], "lengths_angstrom": {"As7–Ga16": [2.45, 2.46, 2.55, 2.61, 2.54, 2.5, 2.49], "As7–H248": [3.75, 3.02, 2.11, 1.58, 1.53, 1.52, 1.52], "As8–H248": [1.5, 1.52, 1.68, 2.23, 2.64, 3.02, 3.18], "In15–As20": [3.06, 3.12, 3.15, 3.14, 3.03, 2.84, 2.72], "Ga16–H248": [5.61, 4.93, 4.13, 3.61, 3.26, 3.01, 2.96]}}, "r²SCAN": {"distance_along_it_angstrom": [0.0, 0.58, 1.25, 1.95, 2.75, 3.62, 4.38], "uncorrected_energy_eV": [0.0, 0.08, 0.35, 0.58, -0.14, -0.65, -0.74], "lengths_angstrom": {"As7–H248": [3.76, 3.32, 2.81, 2.18, 1.56, 1.52, 1.52], "As8–H248": [1.5, 1.51, 1.53, 1.65, 2.32, 2.9, 3.18], "Ga16–H248": [5.56, 5.15, 4.64, 4.13, 3.51, 3.09, 2.95]}}}, "hydrogen's_vibrations_in_r²SCAN": {"moving_atoms_with_all_others_held": ["H248"], "harmonic_modes_per_cm": {"start": [466, 590, 2215], "top": ["585i", 623, 1382], "end": [556, 607, 2130]}, "zero_point_energy_to_add_eV": {"barrier": {"H": -0.078, "D": -0.056}, "reverse_barrier": {"H": -0.08, "D": -0.056}, "reaction_energy": {"H": 0.001, "D": 0.001}}}, "electrons_in_HSE06": {"gap of In₀.₅Ga₀.₅As, eV": 0.52, "start": {"iao_charges": {"H248": 0.0, "As8": 0.1, "As7": -0.37, "Ga16": 0.08}, "hirshfeld_spins": {"As4": 0.36, "As20": 0.21, "In31": 0.09}}, "top": {"iao_charges": {"H248": 0.03, "As8": -0.05, "As7": -0.28, "Ga16": 0.09}, "hirshfeld_spins": {"As4": 0.31, "As20": 0.23, "In31": 0.09, "Al218": 0.05}}, "end": {"iao_charges": {"H248": 0.01, "As8": -0.14, "As7": -0.15, "Ga16": 0.07}, "hirshfeld_spins": {"As4": 0.64}}}, "ends_in_HSE06": {"start": [{"atom": "H248", "bonds_angstrom": {"As8": 1.503}}, {"atom": "As8", "bonds_angstrom": {"H248": 1.503, "As1": 2.494, "Ga14": 2.627, "In11": 2.685}, "bond_angles_degrees": [101.8, 103.6, 111.2, 112.2, 112.7, 114.5]}, {"atom": "As7", "bonds_angstrom": {"Ga16": 2.452, "Al111": 2.482, "In15": 2.595}, "bond_angles_degrees": [102.4, 113.4, 127.9]}, {"atom": "Ga16", "bonds_angstrom": {"As7": 2.452, "As24": 2.453, "As6": 2.471, "As21": 2.531}, "bond_angles_degrees": [96.0, 97.0, 106.1, 107.3, 117.1, 130.1]}], "end": [{"atom": "H248", "bonds_angstrom": {"As7": 1.518}}, {"atom": "As8", "bonds_angstrom": {"As1": 2.497, "Ga14": 2.573, "In11": 2.68}, "bond_angles_degrees": [98.5, 103.8, 104.7]}, {"atom": "As7", "bonds_angstrom": {"H248": 1.518, "Ga16": 2.487, "Al111": 2.588, "In15": 2.704}, "bond_angles_degrees": [87.5, 92.1, 94.7, 103.4, 115.7, 140.7]}, {"atom": "Ga16", "bonds_angstrom": {"As24": 2.442, "As6": 2.461, "As7": 2.487, "As21": 2.499}, "bond_angles_degrees": [97.5, 101.3, 105.5, 112.9, 115.9, 121.0]}]}, "near_atoms_in_HSE06_angstrom": {"start": {"H248": [0.96, 1.05, -0.57], "As8": [1.2, 1.42, 0.87], "As7": [-1.29, -1.76, 0.5], "O167": [-0.83, -0.73, -2.69], "O241": [-0.25, 1.93, -2.33], "In11": [1.87, -0.9, 2.02], "Al111": [-0.83, -2.31, -1.88], "Ga14": [-0.95, 2.45, 1.99], "Al233": [-1.6, 0.81, -2.75], "O156": [1.06, -2.45, -2.17], "Al182": [1.32, 1.62, -3.04], "In15": [-3.45, -0.76, 1.51], "Al147": [-1.28, 3.37, -1.84], "As3": [2.77, -3.02, 0.69], "Ga16": [-0.78, -3.6, 2.04], "As23": [-2.25, 0.75, 3.32], "As1": [3.12, 3.0, 0.68], "O136": [1.87, 0.05, -3.74], "As24": [0.4, -2.23, 3.69], "O159": [2.99, 1.9, -2.53], "O176": [-2.69, -2.59, -2.57], "As6": [0.93, -4.71, 0.64], "O227": [-0.81, -4.29, -2.25], "As19": [3.46, 0.5, 3.64], "As22": [0.4, 3.76, 3.56], "H107": [-4.47, -3.79, 0.59], "As21": [-2.34, -5.1, 3.35], "As20": [-5.59, -2.13, 3.23]}, "top, those over 0.1 Å from the start": {"H248": [0.0, 0.0, 0.0], "As8": [0.94, 1.16, 0.77], "As7": [-1.26, -1.64, 0.42], "In11": [1.93, -0.85, 2.15], "Ga14": [-0.91, 2.36, 2.02], "In15": [-3.46, -0.62, 1.49], "Ga16": [-0.72, -3.52, 2.05], "As1": [2.97, 2.88, 0.6]}, "end, those over 0.1 Å from the start": {"H248": [-0.84, -1.02, 0.89], "As8": [1.18, 1.38, 0.38], "As7": [-1.77, -2.15, 0.49], "O167": [-0.96, -0.68, -2.47], "In11": [1.9, -0.69, 1.93], "Ga14": [-0.7, 2.32, 1.85], "Al182": [1.3, 1.61, -2.93], "In15": [-3.7, -0.9, 1.92], "Ga16": [-0.75, -3.7, 2.15], "As24": [0.45, -2.14, 3.59], "As20": [-5.54, -2.26, 3.37]}}, "other_routes_in_r²SCAN": ["Its top lies 0.07 eV over the given one's."], "run_times": ["r²SCAN relaxation in our DFT code (247 atoms): 162 s on 16 vCPUs (AMD EPYC).", "r²SCAN single point with a search for lower states in our DFT code (247 atoms): 108 s on 32 vCPUs (AMD EPYC).", "sketches of the reaction's routes from a model of springs: 4 s on 2 vCPUs (Intel Xeon).", "searches for saddles and their ends with a learned potential, and not DFT (247 atoms): 48 s on one shared H100.", "r²SCAN single point in our DFT code, 4 runs (247 atoms): 129 to 244 s each on 16 vCPUs (AMD EPYC, Intel Xeon).", "r²SCAN relaxation of a reaction's end in our DFT code, 8 runs (247 atoms): 293 to 2,792 s each on 16 vCPUs (AMD EPYC, AMD EPYC 9755, Intel Xeon).", "r²SCAN elastic band in our DFT code, 2 runs (247 atoms): 1,722 to 4,915 s each on 32 vCPUs (AMD EPYC, Intel Xeon).", "r²SCAN single point with a search for lower states in our DFT code, 3 runs (247 atoms): 18 to 20 s each on one H100.", "HSE06 relaxation in our DFT code (247 atoms): 280 s on 32 vCPUs (AMD EPYC).", "HSE06 single point with a search for lower states in our DFT code (247 atoms): 54 s on one H200.", "HSE06 relaxation of a reaction's end in our DFT code, 2 runs (247 atoms): 35 to 37 s each on one H100.", "HSE06 elastic band in our DFT code (247 atoms): 262 s on one H100.", "HSE06 single point with a search for lower states in our DFT code, 3 runs (247 atoms): 58 to 70 s each on one H100.", "HISS single point with a search for lower states in our DFT code, 3 runs (247 atoms): 72 to 88 s each on one H100.", "HISS single point with a search for lower states in our DFT code (247 atoms): 81 s on one H200.", "r²SCAN displacements of hydrogen in our DFT code, 3 runs (247 atoms): 436 to 957 s each on 16 vCPUs (AMD EPYC, Intel Xeon)."]}